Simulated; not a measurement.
{"formula": "Ca4Al6O13", "space_group": "I-43m", "property": "point defect", "of": {"defect": "V on Al's site"}, "method": {"name": "r²SCAN supercell at one k-point, searched from several starting structures in PBEsol, corrected for its size, and set against HSE06's band edges", "program": "VASP 6.6.1, with our DFT code for the band edges and the permittivity, and pydefect 0.10.1 for the correction", "known_error": "Twenty-nine levels of Ti to Cu, nearly all in tetrahedral semiconductors, were 0.2 eV from measured ones on average, but both in gaps of over 3.5 eV were 0.8 too high; formation energies were 0.5 eV off for Schottky and Frenkel pairs, nearly all in halides, and a like calculation of neutral oxygen vacancies was 0.8 eV off."}, "notes": ["Charges from +2 to 0 were calculated, in a supercell of 92 atoms whose images lie 12.4 Å apart. There, at one mean-value k-point, away from Γ, VASP relaxed eleven defect structures with PBEsol, and then, with r²SCAN, the best at each charge that the defect held. A relaxation stops, often at its first step in the second functional, once it is predicted to gain under 4 meV more in the first or 8 meV in the second, and that gain is counted. One that runs out of steps may have up to 50 meV left. The size correction (after Kumagai and Oba) uses a static permittivity of 6.4.", "Only the nearest neighbours are listed, so longer bonds may be left out.", "The remaining notes are on the crystal's structure and ground state.", "The gap in r²SCAN is typically 20 to 30% too narrow, by our tests."], "caution": "Some of these results are doubtful; see the notes after them.", "structure": {"cell": {"a": 8.795}, "sites": [["Ca", "8c", 0.1538, 0.1538, 0.1538], ["Al", "12d", 0.25, 0.5, 0], ["O", "2a", 0, 0, 0], ["O", "24g", 0.1397, 0.1397, 0.4101]], "relaxed_in": "r²SCAN", "starting_structure": "a calculated one from the Materials Project"}, "values": {"stable_charges": null, "transition_levels": null, "formation_energy_with_fermi_level_at_valence_band_top_eV": null, "formation_energy_with_fermi_level_in_mid_gap_eV": null}, "ground_state": {"method": "r²SCAN", "program": "our DFT code", "energy_above_hull_meV_per_atom": 38, "magnetic_order": "none"}, "notes_on_the_results": {"notes": ["The band edges are HSE06's, by our DFT code, 5.6 eV apart. Aligned by the mean electrostatic potential, HSE06's valence-band top lies 0.78 eV below r²SCAN's, and its conduction-band bottom 0.28 eV above r²SCAN's, whose gap is 4.50 eV with the supercell's settings. Unless it is said below, a deep level stays put while those edges move, so its depth changes by that edge's shift.", "The defect's levels aren't settled, since at a charge of +2 and +1 a run didn't finish or didn't settle.", "The study goes on without counting those runs of the defect, so none of the numbers below is settled. As the Fermi level rises through the gap, the defect's charge goes from +2 to +1, then 0. (+2/+1) lies 2.14 eV above the valence-band top and 3.42 eV below the conduction-band bottom. (+1/0) lies 3.69 eV above the valence-band top and 1.87 eV below the conduction-band bottom.", "At a charge of +2, it has 4 O at 1.72 Å, where Al had 4 O at 1.75 Å. At a charge of +1, with one unpaired electron and 96% of the atoms' spin on one V, it has 4 O at 1.79 Å, where Al had 4 O at 1.75 Å. At a charge of 0, with two unpaired electrons and 96% of the atoms' spin on one V, it has 4 O at 1.89 Å, where Al had 4 O at 1.75 Å.", "Formation energy, not settled: 0.41 eV with the Fermi level in mid-gap (−4.51 eV at the valence-band top and 1.32 eV at the conduction-band bottom), under the conditions of growth that favour the defect most, with chemical potentials, counted from the elements at 0 K, of −1.73 eV for V and −3.25 eV for Al, in equilibrium with solid CaAl₂O₄ from the Materials Project and solid Ca₂AlVO₅ from the Materials Project. Where the energy is below zero, the defect would form until it had moved the Fermi level. These energies put the crystal 38 meV per atom above its competing phases of other formulas, so it is taken as level with them, which narrows the chemical potentials' range or fixes them.", "At a charge of +2 the defect can capture an electron from the conduction-band bottom, which frees 3.42 eV. Its luminescence isn't settled, since its levels aren't, so these numbers are only for information. The atoms then move, by 1.6 amu^½ Å in mass-weighted distance, and give 1.20 eV to phonons, so the emission peaks at 2.23 eV. Of that relaxation, 0.41 eV is the correction for the cell's size, mostly for the ions' polarisation beyond it. The motion and its forces are only those within the cell. By the forces that set off that motion, the phonons' mean energy is 96 meV, and so the Huang–Rhys factor is 13. That makes the band 0.80 eV wide at half its height in the cold, and 0.82 eV at 300 K. The two states' parabolas cross 1.0 eV up, which is the classical barrier to capture without light. Any error in HSE06's gap passes into these energies.", "At a charge of +2 and +1 at least one starting structure didn't settle, or rearranged the whole cell, and is left out. Where V has a partly filled d or f shell, its levels are less sure, since r²SCAN misplaces such a shell. No run was made at a negative charge, since the search stops where PBEsol shows no level of the defect's own for more electrons, so such a state isn't ruled out.", "The remaining notes are on the crystal's structure and ground state.", "Learned potentials relaxed some other structures of this formula and put them higher, and DFT didn't calculate them, so one may still be lower."]}, "run_times": {"this_property": ["Our DFT code, r²SCAN single point (23 atoms, 3×3×3 k-mesh): 8 s on 4 vCPUs (AMD EPYC).", "Our DFT code, HSE06 single point with band energies (23 atoms, 3×3×3 k-mesh, bands at 1 k-point): 30 s on 16 vCPUs (AMD EPYC).", "Our DFT code, r²SCAN single point with band energies (23 atoms, 4×4×4 k-mesh, bands at 4 k-points): 10 s on 4 vCPUs (AMD EPYC).", "Our DFT code, r²SCAN DFPT Γ-point phonons, permittivity and Born charges with their ground state (23 atoms, 3×3×3 k-mesh, further k-points of its own for the field's response): 35 s on 16 vCPUs (AMD EPYC).", "pydefect, finite-size charge corrections, 7 runs: 2 s each on 4 vCPUs, summing to 14 s.", "Its runs, timed or not, include those on the perfect crystal, and any on an element, but not those behind its hull of competing phases."]}}